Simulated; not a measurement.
{"series": "Ti(CH3)Cl3* + AlCl3* → Ti(CH3)Cl2* + AlCl4*, on the clean faces of conductors", "what_changes": "the face", "about": "These values are gathered from the members' own records, and the series may have further members that aren't given here. A pair of members is compared in the methods that have both. The methods disagree on it if two put it in opposite orders, each by more than any stated margin, and it's otherwise too close to tell if one is within that margin. Signs are counted likewise. A percentage is null where the mean size is within the margin. Agreement between methods doesn't show that they're right.", "quantities": [{"quantity": "the reaction's energy, in eV", "methods_and_checks": ["Plane-wave PAW DFT. rev-vdW-DF2 made the structures and vibrations, from starts that learned potentials proposed, and r²SCAN+rVV10, optB88-vdW and RPBE are single points on those structures. optB88-vdW is close kin to rev-vdW-DF2, so their agreement shows little, and RPBE has no dispersion, so it binds large fragments too weakly. A star marks what is adsorbed. Each fragment is alone in its cell on a clean face, where a film that grows is crowded and rough. Energies are electronic, with no zero-point energy unless they say so. Against 9 binding energies of H, O and small molecules on Ru, Rh and Ir, derived from measurements, the mean absolute error was 0.33 eV (29% of the mean size) in rev-vdW-DF2, 0.49 (43%) in r²SCAN+rVV10, 0.33 (29%) in optB88-vdW and 0.29 (25%) in RPBE. In rev-vdW-DF2, all of them were too strong. RPBE's error is mostly that of NH₃ and two alkanes, which it binds too weakly or not at all. In rev-vdW-DF2, 7 differences between them of over 0.2 eV (0.61 on average) were 25% off, and 100% had the right sign. So rev-vdW-DF2 missed our pass mark (0.2 eV and 25%, with differences under 50% off and 85% right in sign). Trends between faces are barely tested. No measured case had a halogen, a precursor or a large ligand, or was on Mo or a compound. In all 26 whole reactions that were checked against tabulated enthalpies (of metal halides, carbonyls and RuO₄), all four methods put the way from the gaseous precursor to the film too far uphill, by a mean 1.6 to 1.9 eV a molecule (47% to 57% of the mean size). Their spread doesn't show this error, and how it's shared among the steps is unknown."], "members": [{"member": "Al₃Ti(110)", "note": "Ti(CH3)Cl2* has a moment in r²SCAN+rVV10 that differs from rev-vdW-DF2's by over 2 μB, so that energy may include the slab's own magnetism.", "rev-vdW-DF2": 0.72, "r²SCAN+rVV10": 0.66, "optB88-vdW": 0.73, "RPBE": 0.72}, {"member": "γ-TiAl(110)", "note": "Ti(CH3)Cl2* has a moment, but r²SCAN+rVV10 would make the whole slab a magnet. So that method ran without spin, and its energy includes rev-vdW-DF2's change with spin, of -0.01 eV. Ti(CH3)Cl2* has a moment in RPBE that differs from rev-vdW-DF2's by over 2 μB, so that energy may include the slab's own magnetism.", "rev-vdW-DF2": 0.73, "r²SCAN+rVV10": 0.82, "optB88-vdW": 0.75, "RPBE": 0.7}], "agreement": {"margin": 0.05, "all methods but RPBE": {"on_each_member's_sign": {"agree": 2, "disagree": 0}, "on_each_pair's_order": {"agree": 0, "disagree": 0, "too_close_to_tell": 1}}, "all methods": {"on_each_member's_sign": {"agree": 2, "disagree": 0}, "on_each_pair's_order": {"agree": 0, "disagree": 0, "too_close_to_tell": 1}}, "r²SCAN+rVV10 against rev-vdW-DF2": {"on_each_member's_sign": {"agree": 2, "disagree": 0}, "on_each_pair's_order": {"agree": 0, "disagree": 0, "too_close_to_tell": 1}, "mean_difference": 0.015, "mean_absolute_difference_as_percent_of_the_mean_size": 10.3, "mean_absolute_difference_in_changes_between_members_as_percent_of_their_mean_size": null}, "optB88-vdW against rev-vdW-DF2": {"on_each_member's_sign": {"agree": 2, "disagree": 0}, "on_each_pair's_order": {"agree": 0, "disagree": 0, "too_close_to_tell": 1}, "mean_difference": 0.015, "mean_absolute_difference_as_percent_of_the_mean_size": 2.1, "mean_absolute_difference_in_changes_between_members_as_percent_of_their_mean_size": null}, "RPBE against rev-vdW-DF2": {"on_each_member's_sign": {"agree": 2, "disagree": 0}, "on_each_pair's_order": {"agree": 0, "disagree": 0, "too_close_to_tell": 1}, "mean_difference": -0.015, "mean_absolute_difference_as_percent_of_the_mean_size": 2.1, "mean_absolute_difference_in_changes_between_members_as_percent_of_their_mean_size": null}}}, {"quantity": "the barrier, as the rise from the reactants to the highest of them, the top and the products, in eV", "methods_and_checks": ["Plane-wave PAW DFT. rev-vdW-DF2 made the structures and vibrations, from starts that learned potentials proposed, and r²SCAN+rVV10, optB88-vdW and RPBE are single points on those structures. optB88-vdW is close kin to rev-vdW-DF2, so their agreement shows little, and RPBE has no dispersion, so it binds large fragments too weakly. A star marks what is adsorbed. Each fragment is alone in its cell on a clean face, where a film that grows is crowded and rough. Energies are electronic, with no zero-point energy unless they say so. Against 15 barriers of small molecules on Ru, Rh, Ir and NiAl, derived from measurements (three are those of functionals that match molecular beams, one of them RPBE), the mean absolute error was 0.41 eV (46% of the mean size) in rev-vdW-DF2, 0.50 (55%) in r²SCAN+rVV10, 0.35 (39%) in optB88-vdW and 0.16 (18%) in RPBE. On average rev-vdW-DF2 put the 7 from the gas 0.56 eV (77%) too low, the 5 splittings on the surface 0.29 eV (31%) too low and the 3 recombinations 0.28 eV (22%) too high. In rev-vdW-DF2, 29 differences between them of over 0.2 eV (0.87 on average) were 58% off, and 86% had the right sign. So rev-vdW-DF2 missed our pass mark (0.2 eV and 25%, with differences under 50% off and 85% right in sign). RPBE met it. Trends between faces are barely tested. No measured case had a halogen, a precursor or a large ligand, or was on Mo or a silicide. In all 26 whole reactions that were checked against tabulated enthalpies (of metal halides, carbonyls and RuO₄), all four methods put the way from the gaseous precursor to the film too far uphill, by a mean 1.6 to 1.9 eV a molecule (47% to 57% of the mean size). Their spread doesn't show this error, and how it's shared among the steps is unknown."], "members": [{"member": "Al₃Ti(110)", "note": "Further bonds part past its top. Ti(CH3)Cl2* has a moment in r²SCAN+rVV10 that differs from rev-vdW-DF2's by over 2 μB, so that energy may include the slab's own magnetism.", "rev-vdW-DF2": 0.83, "r²SCAN+rVV10": 0.92, "optB88-vdW": 0.84, "RPBE": 0.97}, {"member": "γ-TiAl(110)", "note": "Further bonds part past its top. Ti(CH3)Cl2* has a moment, but r²SCAN+rVV10 would make the whole slab a magnet. So that method ran without spin, and its energy includes rev-vdW-DF2's change with spin, of -0.01 eV. Ti(CH3)Cl2* has a moment in RPBE that differs from rev-vdW-DF2's by over 2 μB, so that energy may include the slab's own magnetism.", "rev-vdW-DF2": 0.73, "r²SCAN+rVV10": 0.82, "optB88-vdW": 0.75, "RPBE": 0.9}], "agreement": {"margin": 0.05, "all methods but RPBE": {"on_each_member's_sign": {"agree": 2, "disagree": 0}, "on_each_pair's_order": {"agree": 1, "disagree": 0}}, "all methods": {"on_each_member's_sign": {"agree": 2, "disagree": 0}, "on_each_pair's_order": {"agree": 1, "disagree": 0}}, "r²SCAN+rVV10 against rev-vdW-DF2": {"on_each_member's_sign": {"agree": 2, "disagree": 0}, "on_each_pair's_order": {"agree": 1, "disagree": 0}, "mean_difference": 0.09, "mean_absolute_difference_as_percent_of_the_mean_size": 11.5, "mean_absolute_difference_in_changes_between_members_as_percent_of_their_mean_size": 0.0}, "optB88-vdW against rev-vdW-DF2": {"on_each_member's_sign": {"agree": 2, "disagree": 0}, "on_each_pair's_order": {"agree": 1, "disagree": 0}, "mean_difference": 0.015, "mean_absolute_difference_as_percent_of_the_mean_size": 1.9, "mean_absolute_difference_in_changes_between_members_as_percent_of_their_mean_size": 10.0}, "RPBE against rev-vdW-DF2": {"on_each_member's_sign": {"agree": 2, "disagree": 0}, "on_each_pair's_order": {"agree": 1, "disagree": 0}, "mean_difference": 0.155, "mean_absolute_difference_as_percent_of_the_mean_size": 19.9, "mean_absolute_difference_in_changes_between_members_as_percent_of_their_mean_size": 30.0}}}]}